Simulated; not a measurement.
{"formula": "CaTa2Al4", "space_group": "I4/mmm", "property": "Bader charges", "method": {"name": "r²SCAN, with Bader's analysis of the density", "program": "our DFT code", "known_error": "In our tests on over 100 crystals, our DFT code's and VASP's mean charges of an element differed by 0.01 e in the median, and by about 0.3 e at most, in perchlorates, where our DFT code's match a calculation with all the electrons."}, "notes": ["A Bader charge is not an oxidation state: in a salt it's usually smaller, and in an alloy it also counts how the atoms share the space.", "Our own script averages the atoms' charges, and gives any maximum of the density on a bond between two like atoms of a non-metal or metalloid to those atoms.", "Electrons between the atoms, as in an electride, count as an atom's unless the density has a maximum there.", "The values leave out spin–orbit coupling."], "structure": {"cell": {"a": 6.936, "c": 5.44}, "sites": [["Ca", "2a", 0, 0, 0], ["Ta", "4d", 0, 0.5, 0.25], ["Al", "8h", 0.301, 0.301, 0]], "relaxed_in": "r²SCAN", "starting_structure": "a calculated one from the Alexandria database"}, "values": {"mean_charges_e": {"Ca": 1.3, "Ta": -0.22, "Al": -0.22}, "mean_basin_volumes_Å3": {"Ca": 13.3, "Ta": 21.6, "Al": 18.6}}, "ground_state": {"method": "r²SCAN", "program": "our DFT code", "energy_above_hull_meV_per_atom": 69, "magnetic_order": "none"}, "run_times": {"this_property": ["Our DFT code, r²SCAN single point with Bader charges (7 atoms, 9×9×9 k-mesh): 18 s on 4 vCPUs (AMD EPYC)."]}}